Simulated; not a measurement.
{"formula": "MgZnTeSe", "space_group": "R3m", "property": "point defect", "of": {"defect": "N on Se's site"}, "method": {"name": "DD-RSH-CAM supercell at one k-point, with the atoms held where r²SCAN+rVV10 left them after a search in PBEsol, and corrected for its size", "program": "VASP 6.6.1, with our DFT code for the band gap and the permittivities, and pydefect 0.10.1 for the correction", "known_error": "Four deep acceptors' levels were 0.4 to 1.2 eV deeper than measured."}, "notes": ["Charges from +1 to −1 were calculated, in a supercell of 48 atoms whose images lie 11.3 Å apart. There, at one mean-value k-point, away from Γ, VASP relaxed ten defect structures with PBEsol, and then, with r²SCAN+rVV10, the best at each charge that the defect held. A relaxation stops, often at its first step in the second functional, once it is predicted to gain under 4 meV more in the first or 8 meV in the second, and that gain is counted. One that runs out of steps may have up to 50 meV left. The size correction (after Kumagai and Oba) uses a static permittivity of 8.4.", "Only the nearest neighbours are listed, so longer bonds may be left out.", "A shallow level's depth isn't the hybrid's own, since the model takes its mass and permittivity from the study in r²SCAN.", "The remaining notes are on the crystal's structure and ground state.", "The gap in r²SCAN+rVV10 is typically 20 to 30% too narrow, by our tests.", "With spin–orbit coupling a gap in r²SCAN+rVV10 is usually too narrow, so it needn't be nearer the real one than the gap without."], "caution": "Some of these results are doubtful; see the notes after them.", "values": {"host_band_gap_eV": 3.12, "stable_charges": [0, -1], "transition_levels": [{"charges": "0/-1", "above_valence_band_eV": 0.11, "below_conduction_band_eV": 3.01, "kind": "shallow acceptor"}]}, "structure": {"cell": {"a": 4.263, "c": 20.817}, "sites": [["Mg", "3a", 0, 0, 0], ["Zn", "3a", 0, 0, 0.4881], ["Te", "3a", 0, 0, 0.8654], ["Se", "3a", 0, 0, 0.37]], "relaxed_in": "r²SCAN+rVV10", "starting_structure": "a calculated one, made by putting other elements into a structure from the Materials Project or the Crystallography Open Database and relaxing it with the learned potential PET-OMat"}, "ground_state": {"method": "r²SCAN+rVV10", "program": "our DFT code", "energy_above_hull_meV_per_atom": 38, "magnetic_order": "none"}, "notes_on_the_results": {"notes": ["VASP then ran DD-RSH-CAM on two of the defect's structures and on the perfect cell, with the atoms held. Those are the states that were stable in r²SCAN or might become so, and the hybrid hasn't tested any other charge. The valence-band top is the perfect cell's highest level, moved by r²SCAN's step from its k-point to the true top, and the gap of 3.1 eV is DD-RSH-CAM's by our DFT code. These values leave out spin–orbit coupling, which narrows the ground state's gap by 0.25 eV. DD-RSH-CAM's share of exact exchange falls from 100% at short range to 17% at long range, which is the inverse of the crystal's electronic permittivity, and is half way between at 0.4 Å.", "As the Fermi level rises through the gap, the defect's charge goes from 0 to −1. (0/−1) is shallow: no deeper state of its hole was found, and a hydrogen-like model with a calculated band mass of 0.55 free-electron masses binds it by roughly 0.11 eV. No positive state was found to be stable in the gap.", "Counting from the valence-band top, the study from r²SCAN+rVV10's energies, in HSE06's gap of 2.5 eV, has (0/−1) shallow, about 0.11 eV from the valence-band top by a hydrogen-like model.", "At a charge of −1, it has 1 Zn at 1.94 Å and 3 Mg at 2.04 Å, where Se had 1 Zn at 2.46 Å and 3 Mg at 2.58 Å.", "In DD-RSH-CAM some of the charge is in a band at a charge of 0, so that state is left out.", "These further numbers aren't settled. A state at a charge of 0 isn't counted, since some of the charge is in a band. If it is counted, then by DD-RSH-CAM's own states, at 0 and −1, (0/−1) lies 0.39 eV above the valence-band top. The energy of so spread a hole depends on the cell. At its one k-point, the perfect crystal's highest filled level lies 0.24 eV below the valence-band top, and the hole gains up to 0.28 eV by exchange with itself."]}, "run_times": {"this_property": ["Our DFT code, r²SCAN DFPT permittivity and Born charges with their ground state (4 atoms, 196 k-points, further k-points of its own for the field's response): 57 s on 4 vCPUs (Intel Xeon Platinum 8488C).", "Our DFT code, RPA@r²SCAN dielectric matrix at one q-point with its ground state (4 atoms, 4 k-points, 980 empty bands, 150 eV screening cutoff): 8 s on 16 vCPUs (AMD EPYC).", "Our DFT code, DD-RSH-CAM single point (4 atoms, 108 k-points): 17 s on 16 vCPUs (Intel Xeon 6975P-C).", "Our DFT code, r²SCAN single point, 2 runs (4 atoms): 8 s (108 k-points) and 24 s (392 k-points) on 4 vCPUs.", "Our DFT code, r²SCAN single point with band energies, 2 runs (4 atoms, 108 k-points): 4 s (bands at 3 k-points) and 12 s (bands at 68 k-points) on 4 vCPUs (Intel Xeon).", "Our DFT code, HSE06 single point (4 atoms, 108 k-points): 14 s on 16 vCPUs (AMD EPYC).", "Our DFT code, r²SCAN single point with band energies (4 atoms, 196 k-points, bands at 4 k-points): 7 s on 4 vCPUs (AMD EPYC).", "Our DFT code, r²SCAN DFPT Γ-point phonons, permittivity and Born charges with their ground state (4 atoms, 196 k-points, further k-points of its own for the field's response): 57 s on 4 vCPUs (AMD EPYC).", "pydefect, finite-size charge corrections, 10 runs: 2 to 3 s each on 4 vCPUs, summing to 23 s.", "Its runs, timed or not, include those on the perfect crystal, and the semilocal search for the defect's structures."]}}